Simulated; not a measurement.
{"formula": "Sr2AgIn2", "space_group": "C2/m", "property": "orbital make-up of the electronic states", "method": {"name": "r²SCAN, with Löwdin's projections of the states", "program": "our DFT code", "known_error": "In our tests on 61 crystals, our DFT code and VASP agreed within 0.05 eV on a centre and 1 point on a share nine times in ten, but another choice of orbitals often changes a share by 10 to 60% of itself, and typically moves a centre by 0.1 eV, or by 0.3 for an early metal's d and 0.7 for a metal's p."}, "notes": ["Our DFT code projects the states on free atoms' orbitals, made orthogonal by Löwdin's method, and our own script averages over energy, so counts and shares are approximate.", "A shell's centre is the mean energy of the middle 80% of its filled states, over all its element's atoms, and its marks are the means around their 10% and 90% points. Its count includes its share of the bonds, so a formally empty shell has one too.", "Energies are from the Fermi level, and states are counted down to −12 eV, or −17 for In 5s and In 5p. A shell may have gaps between its marks, so its centre is a mean and needn't be a level. Weight in a distant band can pull a mark far out, and the centre too.", "Densities of states are of both spins, and are converged to about 5%, except beside narrow peaks and in dips. Those at the Fermi level are averaged over about 0.1 eV, so beside a steep edge they take in its tail.", "The rest of the states lies in shells that aren't named, such as most elements' outer s, or in no orbital, as between the atoms. Most metals' empty p shells aren't projected on, so their neighbours' counts and shares take in part of that weight.", "The empty d shell of Sr is projected on for the shares, and not for the counts.", "The d shell of Sr is wide enough to take in part of the neighbours' states, so its weight at the Fermi level can be too high.", "These states are calculated without spin–orbit coupling, which would split In 5p."], "values": {"filled_shells": {"Ag 4d": {"electrons_per_atom": 9.8, "centre_eV": -4.86, "lower_mark_eV": -5.3, "upper_mark_eV": -4.4}, "In 5s": {"electrons_per_atom": 1.5, "centre_eV": -5.33, "lower_mark_eV": -6.9, "upper_mark_eV": -2.1}, "In 5p": {"electrons_per_atom": 2.8, "centre_eV": -1.48, "lower_mark_eV": -4.5, "upper_mark_eV": -0.2}}, "states_at_the_fermi_level_per_eV_per_atom": 0.55, "mean_states_per_eV_per_atom_in_ranges_from_the_fermi_level": {"−1.5 to 0 eV": 0.58, "−0.3 to 0 eV": 0.68, "0 to 0.3 eV": 0.62, "0 to 1.5 eV": 0.52}, "shares_at_the_fermi_level_percent": {"In 5p": 55, "Sr 4d": 35, "In 5s": 2, "Ag 4d": 2, "the rest": 7}, "states_at_the_fermi_level_per_eV_per_atom_of_its_element": {"Sr 4d": 0.48, "Ag 4d": 0.053, "In 5s": 0.028, "In 5p": 0.76}}, "structure": {"cell": {"a": 11.538, "b": 4.985, "c": 12.161, "beta": 117.65}, "sites": [["Sr", "4i", 0.0136, 0, 0.3334], ["Sr", "4i", 0.1947, 0, 0.1133], ["Ag", "4i", 0.2758, 0, 0.651], ["In", "4i", 0.3525, 0, 0.4385], ["In", "4i", 0.4903, 0, 0.115]], "relaxed_in": "r²SCAN", "starting_structure": "a calculated one from the Alexandria database"}, "ground_state": {"method": "r²SCAN", "program": "our DFT code", "energy_above_hull_meV_per_atom": 36, "magnetic_order": "none"}, "notes_on_the_results": {"notes": ["Within 1.5 eV of the Fermi level the density of states, per eV and atom and averaged over about 0.1 eV, is highest (0.91) at +1.45 eV. Within 1.5 eV of the Fermi level it is lowest (0.28) at +1.10 eV."]}, "run_times": {"this_property": ["Our DFT code, r²SCAN single point with density of states, 2 runs (10 atoms, 8×8×8 k-mesh, 15×15×15 k-mesh for the density of states): 2.0 to 2.1 min each on 16 vCPUs (AMD EPYC).", "Of these, the runs added for the analysis of the shells (methods run: r²SCAN) used 32 vCPU-minutes.", "Of these, the runs added for the analysis of the Fermi level (methods run: r²SCAN) used 34 vCPU-minutes.", "A calculation may also rest on runs that weren't added for it."]}}